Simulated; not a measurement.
{"formula": "Nb14ZnSn", "space_group": "P4/mmm", "property": "orbital make-up of the electronic states", "method": {"name": "r²SCAN, with Löwdin's projections of the states", "program": "our DFT code", "known_error": "In our tests on 61 crystals, our DFT code and VASP agreed within 0.05 eV on a centre and 1 point on a share nine times in ten, but another choice of orbitals often changes a share by 10 to 60% of itself, and typically moves a centre by 0.1 eV, or by 0.3 for an early metal's d and 0.7 for a metal's p."}, "notes": ["Our DFT code projects the states on free atoms' orbitals, made orthogonal by Löwdin's method, and our own script averages over energy, so counts and shares are approximate.", "A shell's centre is the mean energy of the middle 80% of its filled states, over all its element's atoms, and its marks are the means around their 10% and 90% points. Its count includes its share of the bonds, so a formally empty shell has one too.", "In our tests against measurement (in arXiv:1505.05245 and arXiv:2007.11150), r²SCAN put the d states of Zn and Cd 1.6 to 3.2 eV too high.", "Energies are from the Fermi level, and states are counted down to −17 eV. A shell may have gaps between its marks, so its centre is a mean and needn't be a level. Weight in a distant band can pull a mark far out, and the centre too.", "Densities of states are of both spins, and are converged to about 5%, except beside narrow peaks and in dips. Those at the Fermi level are averaged over about 0.1 eV, so beside a steep edge they take in its tail.", "The rest of the states lies in shells that aren't named, such as most elements' outer s, or in no orbital, as between the atoms. Most metals' empty p shells aren't projected on, so their neighbours' counts and shares take in part of that weight.", "These states are calculated without spin–orbit coupling, which would split Sn 5p."], "values": {"filled_shells": {"Nb 4d": {"electrons_per_atom": 4.3, "centre_eV": -1.77, "lower_mark_eV": -3.5, "upper_mark_eV": -0.4}, "Zn 3d": {"electrons_per_atom": 9.9, "centre_eV": -7.02, "lower_mark_eV": -7.1, "upper_mark_eV": -7.0}, "Sn 5s": {"electrons_per_atom": 1.2, "centre_eV": -8.53, "lower_mark_eV": -8.8, "upper_mark_eV": -5.1}, "Sn 5p": {"electrons_per_atom": 2.8, "centre_eV": -3.37, "lower_mark_eV": -4.7, "upper_mark_eV": -1.0}}, "states_at_the_fermi_level_per_eV_per_atom": 1.09, "mean_states_per_eV_per_atom_in_ranges_from_the_fermi_level": {"−1.5 to 0 eV": 1.25, "−0.3 to 0 eV": 1.21, "0 to 0.3 eV": 0.94, "0 to 1.5 eV": 0.74}, "shares_at_the_fermi_level_percent": {"Nb 4d": 86, "Sn 5p": 1, "the rest": 12}, "states_at_the_fermi_level_per_eV_per_atom_of_its_element": {"Nb 4d": 1.07, "Zn 3d": 0.052, "Sn 5s": 0.069, "Sn 5p": 0.23}}, "structure": {"cell": {"a": 6.628, "c": 6.576}, "sites": [["Nb", "1a", 0, 0, 0], ["Nb", "1c", 0.5, 0.5, 0], ["Nb", "2e", 0, 0.5, 0.5], ["Nb", "2f", 0, 0.5, 0], ["Nb", "8r", 0.2457, 0.2457, 0.2415], ["Zn", "1b", 0, 0, 0.5], ["Sn", "1d", 0.5, 0.5, 0.5]], "relaxed_in": "r²SCAN", "starting_structure": "a calculated one from the Alexandria database"}, "ground_state": {"method": "r²SCAN", "program": "our DFT code", "energy_above_hull_meV_per_atom": 67, "magnetic_order": "none"}, "notes_on_the_results": {"notes": ["Within 1.5 eV of the Fermi level the density of states, per eV and atom and averaged over about 0.1 eV, is highest (1.62) at −1.40 eV. It stays above half of that from −2.48 to +0.28 eV, which reaches beyond those 1.5 eV. Within 1.5 eV of the Fermi level it is lowest (0.59) at +0.50 eV."]}, "run_times": {"this_property": ["Our DFT code, r²SCAN single point with density of states (16 atoms, 6×6×6 k-mesh, 10×10×10 k-mesh for the density of states): 33 s on 16 vCPUs (AMD EPYC)."]}}